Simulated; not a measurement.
{"formula": "V3Si0.5Sn0.5", "space_group": "Pm-3n", "property": "random alloy", "of": {"alloy": "V3Si1-xSnx", "x": 0.5}, "method": {"name": "r²SCAN on a special quasirandom cell of 64 atoms, at 0 K and without the entropy of mixing", "program": "The DFT code, and icet 4.0 for the arrangement", "known_error": "We have no test on such alloys, and in our tests on eight alloys of two metals, the mixing energy missed the measured or fitted one by 17 meV per atom on average, and by 48 in Cu–Au."}, "notes": ["In our tests on metals, r²SCAN made strong magnets' moments 14% too large on average, and gave moments to many that have no magnetic order, which can also shift a mixing energy.", "The distances are means over each shared site's 12 nearest atoms.", "The formation energy is relative to bcc V, diamond Si and grey Sn.", "r²SCAN puts grey tin, the reference for Sn, about 0.1 eV per atom too far below white tin, the metal (against the real difference in Mehl et al., arXiv:2010.07168). So a metal's formation energy can be about 0.1 eV too high for each Sn atom, as our fit to measured intermetallics also finds, with a wide scatter. That changes its energy above the hull only where elemental Sn is a competing phase."], "structure": {"cell": {"a": 4.824}, "sites": [["V", "6c", 0.25, 0, 0.5], [{"Si": 0.5, "Sn": 0.5}, "2a", 0, 0, 0]], "relaxed_in": "r²SCAN", "starting_structure": "one between the relaxed V3Si and V3Sn, both begun in the structure of V3Si, which is a measured one from the Crystallography Open Database"}, "values": {"mixing_energy_meV_per_atom": 19.5, "interaction_parameter_eV_per_shared_site": 0.313, "formation_energy_eV_per_atom": -0.309, "net_spin_moment_μB_per_atom": 0.0, "mean_sizes_of_spin_moments_in_atomic_spheres_μB": {"V": 0.47}, "density_g_per_cm3": 6.69, "volume_Å3_per_atom": 14.04, "volume_above_vegards_law_percent": -1.7, "mean_nearest_neighbour_distances_Å": {"V–Si": 2.63, "V–Sn": 2.77}}, "ground_state": {"method": "r²SCAN", "program": "dft", "energy_above_hull_meV_per_atom": 20}, "notes_on_the_results": {"notes": ["The mixing energy takes the end members on the cell's own k-points, and would be 19.5 meV per atom with them on their usual meshes. In our tests on small cells of metals, the k-points left errors of up to 4 meV per atom in the mixing energy.", "The cell's spins were started in the ferromagnetic order that was found for V3Si. Another cell, which was started in V3Sn's order, gave a mixing energy of 19.5 meV per atom, at x = 0.5. No other start was tried, so a lower state may exist, and a real alloy's spins may be disordered. The mixing energy is taken from each end member's own lowest state, which for V3Sn is antiferromagnetic.", "V3Si has no spin on some or all of the sites of V, whose spins were started in both directions, which needn't be their own order.", "Of its spins, 19 of the 40 on V ended against the net moment, and 17 of the 40 on V had turned over.", "The structure is the supercell's average, in V3Si's symmetry, and the atoms lie up to 0.19 Å from its sites. A learned potential took the relaxation's first steps, and DFT finished it.", "Another structure of this formula, one from the Materials Project in space group Pm-3, lies 29 meV per atom above the crystal."]}, "run_times": {"this_property": ["r²SCAN single point, 11 runs (8 atoms): from 5 s (500 k-points, light settings) to 45 s (500 k-points, spin-polarised, light settings) on 4 vCPUs, summing to 2.8 min.", "r²SCAN single point, 3 runs (16 atoms, spin-polarised, light settings): from 6 s (6×6×6 k-mesh) to 16 s (250 k-points) on 16 vCPUs (AMD EPYC), summing to 32 s.", "r²SCAN relaxation (8 atoms, 500 k-points, spin-polarised, 4 steps): 4 s on 16 vCPUs (AMD EPYC).", "r²SCAN single point with band energies, 2 runs (8 atoms, 864 k-points, bands at 85 k-points, spin-polarised): 16 to 19 s each on 4 vCPUs (AMD EPYC).", "The learned potential PET-OMat, first guess at the structure, which DFT may not use (8 atoms): 10 s on 4 vCPUs (AMD EPYC).", "r²SCAN single point, 19 runs (8 atoms): from 5 s (500 k-points, light settings) to 33 s (500 k-points, spin-polarised, light settings) on 4 vCPUs (AMD EPYC), summing to 4.8 min.", "r²SCAN single point, 10 runs (spin-polarised): from 9 s (16 atoms, 250 k-points, light settings) to 18 min (64 atoms, 120 k-points) on 16 vCPUs (AMD EPYC), summing to 32 min.", "r²SCAN relaxation, 7 runs (spin-polarised): from 8 s (8 atoms, 500 k-points, 6 steps) to 20 min (64 atoms, 4×4×4 k-mesh, 7 steps) on 16 vCPUs (AMD EPYC), summing to 37 min.", "r²SCAN single point with band energies, 3 runs (8 atoms, 686 k-points, spin-polarised): from 9 s (bands at 43 k-points) to 41 s (bands at 667 k-points) on 16 vCPUs (AMD EPYC), summing to 81 s.", "The learned potential PET-OMat, relaxations of the shaken end members, with the choice of their supercell, 2 runs (64 atoms): 32 to 38 s each on 4 vCPUs (AMD EPYC).", "icet and the learned potential PET-OMat, search for a special quasirandom structure, and its relaxation to start DFT from, 2 runs (64 atoms): 26 to 27 s each on 4 vCPUs (AMD EPYC).", "r²SCAN relaxation, unconverged (64 atoms, 4×4×4 k-mesh, spin-polarised, 6 steps): 44 min on 16 vCPUs (AMD EPYC).", "Together these used 31 vCPU-hours.", "Its runs, timed or not, include those on its pure end members."]}}